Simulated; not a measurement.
{"formula": "Ba2B10O17", "space_group": "P-1", "property": "Seebeck coefficient against doping and temperature", "of": {"carriers": "holes"}, "method": {"name": "Boltzmann equation at a constant relaxation time, on HSE06's bands with spin–orbit coupling, as our own script fitted them to its levels and r²SCAN's", "program": "The DFT code and BoltzTraP2 26.3.1", "known_error": "In our only tests with gaps over 1 eV in r²SCAN, on three oxides and TiCoSb, whose gaps reach 2.2 eV, it fell short of all 14 measured coefficients, typically by a third. Our checks add no k-points between the lines that a note describes, so a value can occasionally be off by several times what they show, above all where many bands cross near an edge, as in a supercell."}, "notes": ["Each mass is that of one parabolic band with as many holes and the same conductivity or Seebeck coefficient.", "The values without an axis are for grains of all orientations side by side. In so low a symmetry the axes are the conductivity's principal ones, which are found anew at each doping and temperature.", "While one sign of carrier conducts, the coefficient depends on how the relaxation time changes with energy, and not on its length. The second set of values has scattering in proportion to the density of states, which in doped crystals missed measurements by more, nearly always falling short, and sometimes had the wrong sign.", "The highest power factor is sought among the dopings of 10¹⁷ to 10²¹ per cm³ that give the coefficient the carriers' own sign, and leave the Fermi level within 0.5 eV of the gap.", "Doping only moves the Fermi level in the static crystal's bands, which is crude at 10²¹ per cm³. Phonon drag and polarons are left out, and whether the crystal can be so doped or so heated isn't calculated.", "The remaining notes are on the crystal's structure and ground state.", "The gap in r²SCAN is typically 20 to 30% too narrow, by our tests."], "caution": "Some of these results are doubtful; see the notes after them.", "structure": {"cell": {"a": 6.732, "b": 9.926, "c": 10.116, "alpha": 76.09, "beta": 82.74, "gamma": 72.88}, "sites": [["Ba", "2i", 0.2279, 0.4775, 0.2097], ["Ba", "2i", 0.2477, 0.0219, 0.278], ["B", "2i", 0.0142, 0.7686, 0.4742], ["B", "2i", 0.1356, 0.2497, 0.9798], ["B", "2i", 0.2164, 0.7069, 0.8839], ["B", "2i", 0.2365, 0.5045, 0.5308], ["B", "2i", 0.247, 0.1071, 0.6979], ["B", "2i", 0.2698, 0.9905, 0.9532], ["B", "2i", 0.2727, 0.7991, 0.6299], ["B", "2i", 0.3008, 0.3894, 0.7828], ["B", "2i", 0.3577, 0.2436, 0.4765], ["B", "2i", 0.5038, 0.729, 0.0108], ["O", "2i", 0.0509, 0.1337, 0.6602], ["O", "2i", 0.0706, 0.6654, 0.9774], ["O", "2i", 0.1343, 0.0976, 0.0087], ["O", "2i", 0.121, 0.6242, 0.4482], ["O", "2i", 0.1603, 0.3117, 0.8327], ["O", "2i", 0.1564, 0.7767, 0.7538], ["O", "2i", 0.1668, 0.2311, 0.4301], ["O", "2i", 0.1674, 0.8293, 0.5153], ["O", "2i", 0.2491, 0.498, 0.6675], ["O", "2i", 0.2949, 0.2629, 0.0552], ["O", "2i", 0.3216, 0.0087, 0.8155], ["O", "2i", 0.3642, 0.8659, 0.0396], ["O", "2i", 0.3462, 0.3953, 0.4693], ["O", "2i", 0.3976, 0.1577, 0.6145], ["O", "2i", 0.4157, 0.6702, 0.9194], ["O", "2i", 0.4742, 0.8022, 0.6258], ["O", "2i", 0.469, 0.374, 0.8519]], "relaxed_in": "r²SCAN", "starting_structure": "a measured one from the Crystallography Open Database"}, "values": {"net_doping_per_cm3": [1e+18, 1e+19, 1e+20, 1e+21], "seebeck_coefficient_microvolt_per_K": {"300 K": [693, 495, 299, 115], "600 K": [759, 561, 362, 166], "900 K": [789, 591, 392, 193]}, "seebeck_coefficient_with_scattering_by_density_of_states_microvolt_per_K": {"300 K": [641, 443, 247, 71], "600 K": [724, 526, 328, 136], "900 K": [766, 568, 370, 173]}, "seebeck_coefficient_by_axis_microvolt_per_K": {"best conducting": {"300 K": [689, 491, 295, 116], "600 K": [761, 563, 365, 169], "900 K": [796, 597, 399, 202]}, "second": {"300 K": [711, 512, 317, 131], "600 K": [767, 569, 370, 169], "900 K": [786, 588, 389, 185]}, "third": {"300 K": [680, 481, 281, 85], "600 K": [740, 542, 343, 149], "900 K": [777, 579, 381, 184]}}, "conductivity_over_relaxation_time_1e18_per_ohm_m_s": {"300 K": [0.0036, 0.036, 0.35, 2.7], "600 K": [0.0021, 0.021, 0.21, 1.8], "900 K": [0.0015, 0.015, 0.15, 1.3]}, "conductivity_over_relaxation_time_by_axis_1e18_per_ohm_m_s": {"best conducting": {"300 K": [0.0051, 0.051, 0.5, 3.8], "600 K": [0.003, 0.03, 0.29, 2.5], "900 K": [0.0021, 0.021, 0.21, 1.9]}, "second": {"300 K": [0.0033, 0.033, 0.33, 2.8], "600 K": [0.0022, 0.022, 0.22, 1.9], "900 K": [0.0015, 0.015, 0.15, 1.4]}, "third": {"300 K": [0.0025, 0.025, 0.24, 1.5], "600 K": [0.0012, 0.012, 0.12, 0.95], "900 K": [0.0008, 0.0079, 0.078, 0.67]}}, "fermi_level_below_the_valence_band_top_eV": {"300 K": [-0.15, -0.09, -0.03, 0.04], "600 K": [-0.37, -0.25, -0.13, 0.0], "900 K": [-0.6, -0.42, -0.24, -0.05]}, "conductivity_mass_in_electron_masses": {"300 K": [7.7, 7.7, 8.0, 10], "600 K": [13, 13, 13, 16], "900 K": [19, 19, 19, 22]}, "seebeck_mass_in_electron_masses": {"300 K": [4.7, 4.7, 4.7, 4.3], "600 K": [3.9, 3.9, 3.9, 3.5], "900 K": [3.3, 3.3, 3.3, 3.0]}, "highest_power_factor_over_relaxation_time_1e10_W_per_m_K2_s": {"300 K": 4.4, "600 K": 5.1, "900 K": 4.9}, "doping_at_that_power_factor_per_cm3": {"300 K": 4e+20, "600 K": 7e+20, "900 K": 9e+20}, "seebeck_coefficient_at_that_power_factor_microvolt_per_K": {"300 K": 182, "600 K": 195, "900 K": 200}, "gap_of_these_bands_eV": 7.63}, "ground_state": {"method": "r²SCAN", "program": "dft", "energy_above_hull_meV_per_atom": 0, "magnetic_order": "none"}, "notes_on_the_results": {"notes": ["The holes are so heavy that they may hop rather than move in bands, which the calculation assumes.", "The bands are r²SCAN's, corrected by a fit to HSE06's own levels at 36 k-points. Near the edges the fit misses a point that is left out of it by about 3 meV, on average.", "The bands have a gap of 7.63 eV, against a gap of 6.47 eV in r²SCAN with spin–orbit coupling.", "Within 0.3 eV of their top, the valence bands have maxima at the zone-boundary point k = (0.5, 0, 0) (one valley), at the zone-boundary point k = (0.5, 0, 0) (one valley, 0.06 eV lower) and at the zone-boundary point k = (0.5, 0.5, 0.5) (one valley, 0.20 eV lower). Here k is in the reciprocal axes of the conventional cell. Valleys with a barrier of under 15 meV between them count as one. Where two bands cross, the interpolation can make the crossing look like a valley.", "The sums count the calculated bands' states within 1.2 eV of the band edges, with BoltzTraP2's limit on the Fermi function's argument (fd._FD_XMAX) set to 60. For the second set, our script finds the mean squared velocity at each energy in bins of 0.005 meV, on up to eight randomly shifted k-meshes.", "BoltzTraP2 interpolated the bands from 182 k-points that symmetry leaves distinct, and misses further points near the edges by about 2 meV. The crystal's lattice planes lie up to 9.8 Å apart, so each k-point near a band edge was put on a line of 12 across the zone, at right angles to those planes. As a check, the sums were repeated with lines of half as many, and with a Fourier series that is smoother from one line to the next, each time with other random shifts. That changes the given tables of Seebeck coefficients and conductivities by 3% or less, with a coefficient's size taken as at least 86 μV/K and at most 500."]}, "run_times": {"this_property": ["r²SCAN+SOC single point with band energies, 3 runs (58 atoms, 18 k-points): from 55 s (bands at 6 k-points) to 2.9 min (bands at 37 k-points) on 16 vCPUs, summing to 5.2 min.", "Gaussian-process model of a hybrid's correction to the bands, 3 runs: 1 to 2 s each on 4 vCPUs (AMD EPYC), summing to 5 s.", "HSE06+SOC single point with band energies, 5 runs (58 atoms, 8 k-points, bands at 6 k-points, light settings): 5.1 to 11 min each on 16 vCPUs (Intel Xeon), summing to 41 min.", "r²SCAN+SOC single point with band energies, 3 runs (58 atoms, 18 k-points, bands at 48 k-points): 4.8 to 6.0 min each on 16 vCPUs (Intel Xeon), summing to 16 min.", "BoltzTraP2, band interpolation and Boltzmann transport, 3 runs (58 atoms, 29 bands): from 31 s (92 irreducible k-points) to 32 s (182 irreducible k-points) on 4 vCPUs (Intel Xeon), summing to 94 s.", "BoltzTraP2, band interpolation and search for valleys (58 atoms, 29 bands, 44 irreducible k-points): 3 s on 4 vCPUs (Intel Xeon).", "Together these used 17 vCPU-hours."]}}